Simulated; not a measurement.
{"material": "amorphous Sb₃₃Ge₁₇S₅₀", "nominal_atomic_percent": {"Ge": 17.0, "S": 50.0, "Sb": 33.0}, "how_its_cells_were_made": "A learned potential (a NEP) cooled 6 melts of about 100 atoms (starting temperature 1200 K) at 0.7 K/ps, under 0.3 GPa, and another, PET-MAD, annealed them. VASP, in r²SCAN+rVV10 without spin, then relaxed each glass's atoms and volume at 0 K. The melts were cooled under a load, which was chosen to bring six trial glasses near their measured densities. So fast a quench leaves more disorder than a real glass has, and the composition may really crystallise or unmix.", "cell": "Number 5 of 6. One cell's values scatter about the glass's.", "atoms_in_the_cell": {"Ge": 17, "S": 49, "Sb": 32}, "structure": {"method": "A learned potential's quench, last relaxed in r²SCAN+rVV10 by our DFT code.", "cubic_cell_side_angstrom": 13.917, "positions_angstrom": {"Ge": [[7.8, 1.19, 9.44], [0.87, 6.64, 11.14], [5.13, 12.62, 13.1], [10.62, 10.88, 3.43], [6.74, 4.32, 9.58], [2.01, 2.85, 4.55], [0.86, 4.19, 10.96], [2.41, 8.31, 7.41], [1.0, 9.57, 4.44], [3.53, 11.75, 4.65], [1.21, 2.48, 7.62], [5.19, 3.08, 3.18], [8.31, 3.01, 12.76], [10.57, 1.93, 1.11], [7.19, 6.11, 12.49], [3.18, 0.24, 3.82], [3.27, 9.59, 3.35]], "S": [[2.92, 3.89, 10.15], [2.2, 6.12, 7.86], [2.36, 10.68, 1.51], [1.33, 1.38, 3.0], [13.65, 0.72, 7.23], [5.53, 2.19, 9.15], [13.73, 7.36, 12.98], [4.16, 8.49, 6.09], [3.09, 5.73, 13.4], [8.7, 3.19, 10.42], [13.37, 8.46, 3.15], [9.8, 4.87, 5.3], [3.01, 9.09, 12.76], [12.08, 12.55, 11.92], [5.97, 4.14, 1.33], [8.97, 5.23, 13.38], [10.64, 0.1, 8.86], [2.82, 11.94, 6.78], [7.79, 7.27, 10.64], [13.28, 7.43, 9.65], [3.09, 13.45, 13.48], [9.34, 9.42, 0.05], [6.8, 3.21, 4.68], [13.45, 3.82, 9.1], [8.22, 2.05, 7.31], [10.62, 2.37, 12.88], [6.59, 0.35, 12.86], [2.64, 9.44, 9.32], [5.76, 4.62, 11.73], [6.86, 6.7, 3.73], [5.91, 11.15, 0.64], [0.42, 8.94, 6.53], [0.62, 5.04, 1.96], [3.32, 1.48, 5.74], [0.33, 3.67, 5.67], [8.97, 12.21, 2.5], [6.22, 7.58, 13.86], [13.72, 11.8, 8.96], [11.62, 3.42, 2.36], [11.87, 0.16, 1.35], [2.51, 0.31, 9.86], [4.86, 1.0, 2.47], [0.33, 11.76, 4.39], [10.33, 7.01, 2.39], [4.81, 11.64, 11.08], [10.48, 5.53, 8.63], [8.46, 1.65, 1.75], [5.72, 12.25, 5.04], [3.45, 4.39, 3.79]], "Sb": [[2.28, 3.7, 0.73], [4.0, 1.9, 11.09], [10.23, 6.87, 10.71], [0.17, 2.56, 12.94], [7.72, 9.97, 5.69], [3.37, 7.59, 10.86], [11.68, 6.89, 4.41], [8.54, 0.38, 3.88], [2.42, 12.28, 11.38], [1.83, 7.65, 0.48], [11.35, 11.98, 5.85], [13.65, 5.93, 7.71], [8.81, 9.0, 2.56], [5.16, 12.25, 7.46], [8.24, 4.68, 3.23], [13.04, 0.19, 9.55], [12.58, 4.66, 0.41], [5.17, 6.43, 1.88], [10.2, 8.6, 6.42], [12.32, 10.24, 1.41], [7.36, 10.24, 12.77], [12.88, 10.54, 10.87], [8.68, 6.17, 7.1], [10.7, 2.03, 7.29], [8.52, 12.98, 11.95], [10.56, 12.34, 0.2], [8.7, 12.39, 6.89], [0.47, 12.17, 1.99], [8.26, 10.97, 9.33], [11.31, 0.74, 4.74], [10.54, 9.42, 9.35], [5.87, 9.39, 7.87]]}}, "density": {"method": "The volume that VASP's r²SCAN+rVV10 gave after the learned potential's quench.", "known_error": "It was about 4% under the measured density in 32 chalcogenide glasses and films.", "g_per_cm3": 4.13}, "thermal_conductivity": {"method": "Calculated by the harmonic theory of Allen and Feldman, in r²SCAN+rVV10 without spin, by our plane-wave PAW DFT code. That relaxed the cell's atoms again at its volume, to 0.003 eV/Å, and found its force constants by perturbation theory, at 300 eV and Γ. They were interpolated to 4×4×4 wavevectors. The long-ranged forces of the Born charges are left out in this cell, and the levels there are smeared by 0.05 eV. A mode's diffusivity sums its couplings to the others by the heat flux, and we gave that sum's delta function a Gaussian's standard deviation of 0.5 meV, which is four spacings of the lower half of the modes. The modes have Bose–Einstein statistics, and the structure is frozen at every temperature. Anharmonicity, the long free paths of sound waves, any electrons' heat and a film's interfaces are left out.", "known_error": "It usually reads low, and it failed its check on changes. For about 35 chalcogenide glasses and films at room temperature, it gave a median of about 0.75 of the measured value, and 0.6 to 1.15 for eight in ten. Most bulk selenides read about 0.7, as did Ge₂Sb₂Te₅, the best-measured film, while one laboratory's films and two Te-rich glasses mostly read high. It followed the changes among bulk Ge–Ga–Se glasses, but among like tellurides it did worse than assuming none. Other temperatures are unchecked, and many such glasses soften or crystallise below 600 K.", "at_300_k_w_per_m_k": 0.162, "along_x_y_and_z_at_300_k_w_per_m_k": [0.167, 0.157, 0.162], "by_temperature_w_per_m_k": {"100 K": 0.139, "150 K": 0.151, "200 K": 0.157, "250 K": 0.16, "300 K": 0.162, "400 K": 0.164, "500 K": 0.165, "600 K": 0.166}, "notes_on_the_results": {"cautions": ["Its response to a field was very uneven, or off by over 10% by the program's estimate, so it was run again without the field."]}}, "run_times": ["r²SCAN+rVV10 relaxation, perturbation theory with a field and Allen–Feldman sums in our DFT code (98 atoms): 696 s on 16 vCPUs (AMD EPYC).", "r²SCAN+rVV10 relaxation, perturbation theory and Allen–Feldman sums in our DFT code (98 atoms): 566 s on 16 vCPUs (AMD EPYC)."]}